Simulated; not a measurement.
{"fragment": "Zn", "formula": "Zn", "covered_by": "Zn*, 25 in the cell, or 14.3 a nm²", "face": "Mo(110)", "about": "Part of a network of reactions for the thermal atomic layer deposition of Mo on itself. The slab was cut from the crystal at rev-vdW-DF2's lattice (a = 3.149 Å), and is 6.7 Å thick, with its lowest 50% of atoms held. In rev-vdW-DF2's tests of this slab with Cl, CO and an adatom, a finer k-mesh than the energies' moved an energy of adsorption by up to 0.03 eV (1.5%), a wider cell (where the site was the same) by 0.02 eV (0.8%), and more held layers by 0.02 eV (0.9%), where the percentages are of those energies' mean size. ", "method": "Plane-wave PAW DFT in our DFT code. rev-vdW-DF2 made the structures and vibrations, from starts that learned potentials proposed, and r²SCAN+rVV10, optB88-vdW and RPBE are single points on those structures. optB88-vdW is close kin to rev-vdW-DF2, so their agreement shows little. RPBE has no dispersion, so it binds large fragments too weakly, to the slab and to each other. A star marks what is adsorbed. Energies are electronic, with no zero-point energy unless they say so. PET-MAD ran with D3 dispersion. The slab is Mo100, with its lowest 50 atoms held, in a cell of 1.75 nm² by 25 Å, with a dipole correction. Its k-mesh is 2×2 shifted for structures and 3×3 for energies, which are extrapolated from a Gaussian smearing of 0.2 eV. Each energy had a search for lower electronic states. rev-vdW-DF2's also tested for a magnet, and the other methods have spin only where it found one. In a bond or a structure the slab's atoms are marked (s) and the layer's (l), and z is from the slab's highest atom under the layer alone. Atoms count as bonded within 1.22 times the sum of their covalent radii plus 0.1 Å, and hollows of different stacking aren't told apart. Wavenumbers are with the slab held still, so by the reduced mass the stretch of a bond to one of its atoms is too low, by up to about half where that atom is much the lighter. The layer is held still too, so the stretch of a heavy atom's bond to one of its light atoms can be several times too low. The layer serves as the surface. Its atoms stay near their places in the lowest arrangement found in which all touch the slab, and none of the slab's moves by over about 1.8 Å. Each energy is taken against that layer alone. Whatever the equation names is added to the whole layer. Whether such a layer would form, or last at a process's temperature, isn't tested here.", "the_layer_alone_in_rev-vdW-DF2": {"copies_by_their_bonds": {"Zn to 4 Mo": 25}, "contacts_of_bonding_length_between_copies": {"Zn–Zn": 50}}, "known_errors": ["Against 9 binding energies of H, O and small molecules on Ru, Rh and Ir, derived from measurements, the mean absolute error was 0.33 eV (29% of the mean size) in rev-vdW-DF2, 0.49 (43%) in r²SCAN+rVV10, 0.33 (29%) in optB88-vdW and 0.29 (25%) in RPBE. In rev-vdW-DF2, all of them were too strong. RPBE's error is mostly that of NH₃ and two alkanes, which it binds too weakly or not at all. In rev-vdW-DF2, 7 differences between them of over 0.2 eV (0.61 on average) were 25% off, and 100% had the right sign. So rev-vdW-DF2 missed our pass mark (0.2 eV and 25%, with differences under 50% off and 85% right in sign). Trends between faces are barely tested. No measured case had a halogen, a precursor or a large ligand, or was on Mo or a compound.", "That check is of clean faces. Among spectators only two values were checked, water's binding among O on Ru and CO's barrier to burning among O on Rh (with 0.44 of a layer, against the measured 0.5), and the mean absolute error was 0.18 eV (20% of the mean size) in rev-vdW-DF2, 0.33 (37%) in r²SCAN+rVV10, 0.18 (21%) in optB88-vdW and 0.27 (30%) in RPBE. These are too few for a pass.", "A lower arrangement may exist. A fragment that is no step's reactant has seldom had such a start.", "Of 161 random states and tops on covered faces, a search twice as long from another seed found one lower by over 0.1 eV for 29 (18%), by 1.12 eV at most, and only a higher one for 25. It found one for 1 of the 2 that had none.", "In 14 random cases with no spin in the narrower cells, VASP's r²SCAN+rVV10 gave the saddles' heights over their two ends within 0.008 eV of this program's on average (1.0% of their mean size), and 0.04 eV at worst."], "search": "The learned potential PET-MAD relaxed 32 starts. Another learned potential relaxed the lowest again, with more starts. DFT relaxed 4 of the proposed structures. The given state is from one that was taken from the path of a step.", "reaction": "Zn(g) → Zn*", "its_energy_eV": {"covered": {"rev-vdW-DF2": -0.68, "r²SCAN+rVV10": -1.06, "optB88-vdW": -0.69, "RPBE": -0.29, "range": "0.77 eV, 113% of their mean size (0.38 eV without RPBE)", "signs": "agree"}, "clean": {"rev-vdW-DF2": -1.49, "r²SCAN+rVV10": -1.9, "optB88-vdW": -1.45, "RPBE": -1.11}}, "rise_from_the_clean_face_eV": {"rev-vdW-DF2": 0.8, "r²SCAN+rVV10": 0.84, "optB88-vdW": 0.77, "RPBE": 0.83, "range": "0.07 eV, 9% of their mean size (0.07 eV without RPBE)", "signs": "agree"}, "in_rev-vdW-DF2": {"bonded": "Zn to 4 Zn", "bonded_on_the_clean_face": "Zn to 4 Mo", "bonds_to_the_slab_Å": {"Zn1–Zn(l)": [2.51, 2.51, 2.77, 2.77]}, "bader_charge_e": 0.01, "work_function_eV": {"the_layer_alone": 4.58, "with_it": 4.47}, "wavenumbers_cm-1": "46 100 106", "structure_Å": "Zn1 0.00 0.00 3.93; Zn(l) 1.78 -1.26 2.22; Zn(l) 1.04 1.48 2.19; Zn(l) -1.04 -1.48 2.19; Zn(l) -1.78 1.26 2.22"}, "notes": ["Some of the clean face's values are from a cell of another width."], "run_times": ["a search for a fragment's layers with the learned potential PET-MAD (137 atoms): 2,254 s on 16 vCPUs (AMD EPYC).", "anneals by molecular dynamics, and relaxations with a learned potential, and not DFT (125 atoms): 164 s on one shared H100.", "relaxations with a learned potential, and not DFT, 2 runs (125 to 126 atoms): 1 to 2 s each on one shared H100.", "rev-vdW-DF2 relaxation of a slab in our DFT code, 6 runs (125 to 126 atoms): 180 to 340 s each on 16 vCPUs (AMD EPYC, Intel Xeon).", "rev-vdW-DF2 single point on a slab in our DFT code, with a search for lower electronic states, 2 runs (125 atoms): 65 to 815 s each on 16 vCPUs (AMD EPYC).", "a search for a fragment's poses with the learned potential PET-MAD (126 atoms): 70 s on 16 vCPUs (Intel Xeon).", "a run of our DFT code that needed more memory, 2 runs (125 to 126 atoms): 377 to 476 s each on 16 vCPUs (AMD EPYC, Intel Xeon).", "rev-vdW-DF2 single point on a slab in our DFT code, with a search for lower electronic states, 2 runs (125 to 126 atoms): 305 to 360 s each on 32 vCPUs (AMD EPYC).", "r²SCAN+rVV10 single point on a slab in our DFT code, with a search for lower electronic states, 2 runs (125 to 126 atoms): 396 to 1,094 s each on 16 vCPUs (AMD EPYC, Intel Xeon).", "optB88-vdW single point on a slab in our DFT code, with a search for lower electronic states, 2 runs (125 to 126 atoms): 249 to 382 s each on 16 vCPUs (Intel Xeon).", "RPBE single point on a slab in our DFT code, with a search for lower electronic states, 2 runs (125 to 126 atoms): 153 to 237 s each on 16 vCPUs (Intel Xeon).", "rev-vdW-DF2 force constants of an adsorbate by finite differences in our DFT code (126 atoms): 317 s on 16 vCPUs (Intel Xeon)."]}